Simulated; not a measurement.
{"formula": "ThO2", "space_group": "Fm-3m", "property": "the elastic constants, and the bulk, shear and Young's moduli", "method": {"name": "small strains, starting from the crystal as relaxed in PBEsol", "program": "our DFT code", "run_in": "PBEsol", "as_run": ["Our DFT code strained the relaxed crystal, in PBEsol."], "in_general": "The cell is strained slightly along each independent direction, its atoms are relaxed, and the elastic constants are read from the stresses, in the ground state's own method and magnetic order. The moduli are Hill's means for a dense polycrystal at 0 K. They say how a perfect crystal gives at first, and nothing of when it yields or breaks. Our DFT code, VASP or ABINIT gives the forces and stresses, and our own scripts fit the constants to them. Outside our DFT code they also relax the atoms, and they correct VASP's stress for its cutoff."}, "notes": ["Our DFT code strained the relaxed crystal, in PBEsol."], "structure": {"cell": {"a": 5.557}, "sites": [["Th", "4a", 0, 0, 0], ["O", "8c", 0.25, 0.25, 0.25]], "relaxed_in": "PBEsol", "starting_structure": "a measured one from the Crystallography Open Database"}, "values": {"bulk_modulus_in_GPa": 203, "shear_modulus_in_GPa": 95, "Young's_modulus_in_GPa": 247}, "notes_on_the_results": {"notes": ["Elastic constants in GPa (atoms relaxed under strains of about 1%): C₁₁ = 371, C₁₂ = 119, C₄₄ = 79.0.", "A polycrystal, by Hill's mean: bulk modulus 203 GPa, shear modulus 95.3 GPa, Young's modulus 247 GPa, Poisson's ratio 0.30."]}, "run_times": {"this_calculation": ["Our DFT code, PBEsol relaxation in a fixed cell for the elastic constants, 2 runs (3 atoms, 432 k-points, 3 steps): 4 to 5 s each on 4 vCPUs (AMD EPYC)."]}}